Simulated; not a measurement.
{"series": "Mg adatoms on faces of Co", "what_changes": "the face", "about": "These values are gathered from the members' own records, and the series may have further members that aren't given here. A pair of members is compared in the methods that have both. The methods disagree on it if two put it in opposite orders, each by more than any stated margin, and it's otherwise too close to tell if one is within that margin. Signs are counted likewise. A percentage is null where the mean size is within the margin. Agreement between methods doesn't show that they're right.", "quantities": [{"quantity": "barrier for hopping, in the easiest direction, in eV", "methods_and_checks": ["Plane-wave PAW in the DFT code. Sites and paths were searched on a learned potential that was corrected to each member's first method, and were converged in every semilocal one, while any hybrid's values are single points. A barrier for hopping is the highest saddle on the lowest route that was found from the adatom's lowest site to a copy of it, less that site's energy. On flat faces, mostly of metals, r²SCAN+rVV10's barriers have a median error of 26% against 87 measurements, which misses our mark of 20%."], "members": [{"member": "Co(0001)", "RPBE": 0.03, "r²SCAN+rVV10": 0.056}, {"member": "Co(10-10)", "RPBE": 0.057, "r²SCAN+rVV10": 0.044}, {"member": "fcc Co(100)", "RPBE": 0.219, "r²SCAN+rVV10": 0.263}, {"member": "fcc Co(111)", "RPBE": 0.027, "r²SCAN+rVV10": 0.053}], "agreement": {"margin": 0.02, "r²SCAN+rVV10 against RPBE": {"on_each_member's_sign": {"agree": 4, "disagree": 0}, "on_each_pair's_order": {"agree": 3, "disagree": 0, "too_close_to_tell": 3}, "mean_difference": 0.0208, "mean_absolute_difference_as_percent_of_the_mean_size": 32.7, "mean_absolute_difference_in_changes_between_members_as_percent_of_their_mean_size": 28.4}}}, {"quantity": "adsorption energy, in eV", "methods_and_checks": ["Plane-wave PAW in the DFT code. Sites and paths were searched on a learned potential that was corrected to each member's first method, and were converged in every semilocal one, while any hybrid's values are single points. An adsorption energy is from the clean slab and the free atom, and is negative where the atom binds. Against 26 measured adsorption energies of metal atoms, nearly all on metals, r²SCAN+rVV10's median error is 26% (0.53 eV; always guessing the measured median gives 15%), and it binds too strongly in 21. That misses our mark of 10%."], "members": [{"member": "Co(0001)", "RPBE": -1.574, "r²SCAN+rVV10": -2.339}, {"member": "Co(10-10)", "RPBE": -1.883, "r²SCAN+rVV10": -2.523}, {"member": "fcc Co(100)", "RPBE": -1.563, "r²SCAN+rVV10": -2.016}, {"member": "fcc Co(111)", "RPBE": -1.633, "r²SCAN+rVV10": -2.461}], "agreement": {"margin": 0.02, "r²SCAN+rVV10 against RPBE": {"on_each_member's_sign": {"agree": 4, "disagree": 0}, "on_each_pair's_order": {"agree": 5, "disagree": 0, "too_close_to_tell": 1}, "mean_difference": -0.671, "mean_absolute_difference_as_percent_of_the_mean_size": 40.4, "mean_absolute_difference_in_changes_between_members_as_percent_of_their_mean_size": 122.7}}}]}